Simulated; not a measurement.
{"formula": "Zr3BiTe", "space_group": "P2_1/m", "property": "optical response and colour of a metal", "method": {"name": "r²SCAN+rVV10", "program": "dft", "known_error": "In our tests on 21 metals, its reflectance near 633 nm missed the measured one by 4 percentage points in the median, but by 19 to 28 in copper, TiN and AuAl₂, and in an earlier test by 38 in VN."}, "notes": ["The spectrum is that of independent particles, without local fields or spin–orbit coupling. The free electrons' damping isn't calculated, but taken as 0.1 eV. The transitions between bands are smeared by 0.1 eV, and their lifetimes, which would smooth peaks and dips, are left out.", "A reflectance is a flat surface's at normal incidence, and the colour is that of its mirror reflection in daylight. They and ε are means over polarisations. The film is free-standing and has that mean ε, and the sunlight is AM1.5G. The sphere is far smaller than the wavelength, and a value for a range is a mean over photon energy. The dip is the lowest clear local minimum from 390 to 750 nm, and its place is only rough.", "The lowest plasmon is taken as the first energy at which ε₁ rises through zero with an ε₂ under 2, or under 5 if that zero is sharp. The strongest peak of energy loss can lie far higher. Over 8 eV ε₁ often grazes zero, so the plasmon can be many eV wide, and another zero could have counted. Its energy hasn't been tested against measurement."], "values": {"unscreened_plasma_energy_of_free_electrons_eV": 2.57, "least_unscreened_plasma_energy_over_polarisations_eV": 2.39, "polarisation_of_plasmon_and_onset": "in the direction in which the crystal conducts best", "lowest_plasmon_eV": 17.17, "interband_onset_eV": null, "reflectance_percent": {"450 nm": 43, "550 nm": 45, "633 nm": 49, "650 nm": 50}, "permittivity_at_633_nm": {"ε1": 1.5, "ε2": 17}, "dip_in_reflectance": {"wavelength_nm": 410, "reflectance_percent": 40}, "interband_ε2": {"0.5 eV": 45, "0.75 eV": 36, "1 eV": 30, "1.25 eV": 25, "1.5 eV": 22, "2 eV": 16, "3 eV": 12, "5 eV": 9.4}, "colour_CIELAB": {"L*": 73, "a*": 2, "b*": 3, "C*": 4}, "sunlight_absorbed_by_an_opaque_piece_percent": 49, "daylight_through_a_10_nm_film_percent": 30, "width_of_hyperbolic_range_eV": 0.0, "absorption_of_a_small_sphere_in_water_um2_per_um3": {"400 to 700 nm": 15, "700 to 1350 nm": 5.4}, "mean_interband_ε2_from_800_to_2500_nm": 30}, "structure": {"cell": {"a": 7.502, "b": 3.897, "c": 8.409, "beta": 91.26}, "sites": [["Zr", "2e", 0.005, 0.25, 0.3449], ["Zr", "2e", 0.1367, 0.25, 0.9317], ["Zr", "2e", 0.5604, 0.25, 0.1601], ["Bi", "2e", 0.7413, 0.25, 0.8184], ["Te", "2e", 0.2839, 0.25, 0.6003]], "relaxed_in": "r²SCAN+rVV10", "starting_structure": "a calculated one from the Alexandria database"}, "ground_state": {"method": "r²SCAN+rVV10", "program": "dft", "energy_above_hull_meV_per_atom": 20, "magnetic_order": "none"}, "notes_on_the_results": {"notes": ["The free electrons' plasma energy is 2.57 eV (2.9 along b, 2.4 at 27° from a and 2.4 at 29° from c). The plasmon is given for light polarised in the direction in which the crystal conducts best. That polarisation's ε₁ first rises through zero at 0.49 eV, but with an ε₂ of 54 that is too damped to count as a plasmon. The lowest zero that is sharp, or has little loss, is the plasmon at 17.17 eV.", "For light polarised in the direction in which the crystal conducts best, the ε₂ of the transitions between bands is already over 1 at 0.3 eV, the lowest energy that is looked at, so no onset is given. A clear window, in which it stays under 1 just above the plasmon, is looked for only where the plasmon lies under 5 eV.", "At 633 nm, depending on the polarisation, the reflectance runs from 47 to 50%, a contrast of 3 points.", "The absorption of a small sphere of it in water has no strong, clear peak between 0.5 and 5 eV, but rises to 51 μm² per μm³ by 5 eV. The sphere's plasmon needs ε₁ near −3.5 and a small ε₂.", "From 4.72 eV to 5.27 eV, ε₁ is negative for one polarisation and positive for another, and that is the widest of several such stretches. But to count as hyperbolic it has to be larger in size than ε₂ in both, and no such range is 0.05 eV wide. Within that stretch it comes nearest at 5.12 eV, where ε is −0.81 + 9.1i along b and 0.73 + 10i at 42° from a."]}, "run_times": {"this_property": ["r²SCAN+rVV10 single point with independent-particle optics (10 atoms, 240 k-points, 120-point k-mesh for the optics, 167 bands, k·p interpolation between the k-points): 78 s on 4 vCPUs (Intel Xeon 6975P-C)."]}}